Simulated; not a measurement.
{"formula": "KBr", "space_group": "Fm-3m", "property": "relaxed structure and ground state", "method": {"name": "optB88-vdW", "program": "VASP 6.6.1", "in_general": "The crystal is relaxed with density functional theory in VASP, a plane-wave PAW code, using optB88-vdW, a nonlocal van der Waals functional, with spin. DFT starts from a learned potential's guess (PET-MAD or PET-OMat) where that lies near the starting structure, and from the starting structure too where the guess goes far. A few collinear magnetic orders are tried wherever a moment survives, and the relaxation keeps the starting symmetry unless such an order lowers it. All this is at 0 K, for perfectly ordered crystals, without zero-point energy, spin–orbit coupling or a Hubbard U. VASP gives the energies, forces and stresses, and our own optimiser moves the atoms and the cell, with the stress corrected for the finite cutoff."}, "values": {"volume_Å3_per_atom": 35.27, "density_g_per_cm3": 2.8, "formation_energy_eV_per_atom": -1.872, "band_gap_eV": 4.36, "least_direct_gap_eV": 4.36, "magnetic_order": "none"}, "structure": {"cell": {"a": 6.559}, "sites": [["K", "4a", 0, 0, 0], ["Br", "4b", 0.5, 0.5, 0.5]], "relaxed_in": "optB88-vdW", "starting_structure": "a measured one from the Crystallography Open Database", "before_relaxation": {"space_group": "Fm-3m", "cell": {"a": 6.585}, "sites": [["K", "4a", 0, 0, 0], ["Br", "4b", 0.5, 0.5, 0.5]]}}, "measured": ["Measured at an unlisted temperature: a = 6.600 Å (Wyckoff, Crystal Structures, volume 1, 1963; COD 9008650). The relaxed volume is 1.9% smaller.", "The calculation began from the structure of COD 9009734 (the Crystallography Open Database).", "That cell is probably in kX units, and so 0.2% too short, which makes its volume 0.6% too small."], "notes_on_the_results": {"notes": ["Relaxed KBr: space group Fm-3m, 2 atoms in the primitive cell, 35.27 Å³ per atom, 2.80 g/cm³", "Neighbours: K has 6 Br at 3.28 Å [KBr₆ octahedron]. Br has 6 K at 3.28 Å.", "Formation energy: −1.872 eV per atom, from bcc K (space group Im-3m) and solid Br₂ (space group Cmce).", "Magnetism: no moments survive from a start with parallel spins.", "Band gap (optB88-vdW): 4.36 eV, direct, at Γ."]}, "run_times": {"this_calculation": ["VASP, optB88-vdW single point (2 atoms, 4×4×4 k-mesh, spin-polarised, light settings): 11 s on 16 vCPUs (AMD EPYC).", "The learned potential PET-OMat, finite-difference Hessian to precondition DFT's relaxation, 2 runs (2 atoms): 9 to 10 s each on 4 vCPUs (AMD EPYC).", "VASP, optB88-vdW relaxation, 2 runs (2 atoms): 25 s (4×4×4 k-mesh, 4 steps) and 37 s (7×7×7 k-mesh, 3 steps) on 16 vCPUs (AMD EPYC).", "VASP, optB88-vdW single point with band energies (2 atoms, 5×5×5 k-mesh, bands at 49 k-points): 12 s on 16 vCPUs (AMD EPYC).", "Together these used 24 vCPU-minutes."]}}